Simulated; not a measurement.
{"formula": "Ba2Mg3F10", "space_group": "C2/m", "property": "point defect", "of": {"defect": "Ba on Mg's site", "site": ["Mg", "4i", 0.4262, 0, 0.5456]}, "method": {"name": "DD-RSH-CAM supercell at one k-point, with the atoms held where r²SCAN left them after a search in PBEsol, and corrected for its size", "program": "VASP 6.6.1, with our DFT code for the band gap and the permittivities, and pydefect 0.10.1 for the correction", "known_error": "This sort of defect wasn't checked systematically, but donors' levels deeper than 0.1 eV were 0.4 eV from measured ones on average, and anion vacancies' 0.2 eV."}, "notes": ["An electron that might trap itself beside it wasn't sought. This Ba has its usual valence at a charge of 0, so at −2 the last electrons may be trapped on the host's atoms beside it. Only the nearest neighbours are listed, so longer bonds may be left out.", "The remaining notes are on the crystal's structure and ground state.", "The gap of a halide in r²SCAN is typically 25 to 35% too narrow, by our tests."], "caution": "Some of these results are doubtful; see the notes after them.", "values": {"host_band_gap_eV": 13.41, "stable_charges": [1, 0, -2], "further_charges_may_be_stable": true, "transition_levels": [{"charges": "+1/0", "above_valence_band_eV": 3.9, "below_conduction_band_eV": 9.51}, {"charges": "0/-2", "above_valence_band_eV": 12.47, "below_conduction_band_eV": 0.93}]}, "structure": {"cell": {"a": 18.487, "b": 5.931, "c": 7.783, "beta": 112}, "sites": [["Ba", "4i", 0.1143, 0, 0.7203], ["Ba", "4i", 0.2172, 0, 0.3154], ["Mg", "4g", 0, 0.2465, 0], ["Mg", "4i", 0.3227, 0, 0.984], ["Mg", "4i", 0.4262, 0, 0.5456], ["F", "4e", 0.25, 0.25, 0], ["F", "4h", 0, 0.2805, 0.5], ["F", "4i", 0.0168, 0, 0.1801], ["F", "4i", 0.2634, 0, 0.7195], ["F", "4i", 0.3664, 0, 0.2566], ["F", "4i", 0.4781, 0, 0.8179], ["F", "8j", 0.1107, 0.2473, 0.0263], ["F", "8j", 0.148, 0.262, 0.4736]], "relaxed_in": "r²SCAN", "starting_structure": "a calculated one from the Materials Project"}, "ground_state": {"method": "r²SCAN", "program": "our DFT code", "energy_above_hull_meV_per_atom": 0, "magnetic_order": "none"}, "notes_on_the_results": {"notes": ["Charges from +2 to −2 were calculated, in a supercell of 60 atoms whose images lie 9.7 Å apart. There, at one mean-value k-point, away from Γ, VASP relaxed 18 defect structures with PBEsol, and then, with r²SCAN, the best at each charge that the defect held. A relaxation stops, often at its first step in the second functional, once it is predicted to gain under 4 meV more in the first or 8 meV in the second, and that gain is counted. One that runs out of steps may have up to 50 meV left. The size correction (after Kumagai and Oba) uses a static permittivity of 8.7 to 11.4 by axis. Of three sites it is on the one that is lowest at a charge of 0, by 0.31 and 0.58 eV in PBEsol. Its other charges were started only there, and on another site its levels may differ.", "VASP then ran DD-RSH-CAM on five of the defect's structures and on the perfect cell, with the atoms held. Those are the states that were stable in r²SCAN or might become so, and the hybrid hasn't tested any other charge. The valence-band top is the perfect cell's highest level, moved by r²SCAN's step from its k-point to the true top, and the gap of 13.4 eV is DD-RSH-CAM's by our DFT code. DD-RSH-CAM's share of exact exchange falls from 100% at short range to 45% at long range, which is the inverse of the crystal's electronic permittivity, and is half way between at 0.3 Å.", "As the Fermi level rises through the gap, the defect's charge goes from +1 to 0, then −2. (+1/0) lies 3.90 eV above the valence-band top and 9.51 eV below the conduction-band bottom. (0/−2) lies 12.47 eV above the valence-band top and 0.93 eV below the conduction-band bottom. It takes more than one electron at once, but there the charge −1 lies 0.07 eV higher, so near that a negative U isn't shown.", "Counting from the valence-band top, the study from r²SCAN's energies, in HSE06's gap of 9.5 eV, has (+1/0) at 2.79 eV. That puts (+1/0) 6.69 eV below HSE06's conduction-band bottom. That study's energy at a charge of +1 isn't plain r²SCAN's, whose self-interaction tends to spread a carrier. The trapped hole's energy is taken from its orbital, as calculated in the same structure without that carrier.", "At a charge of 0, it has 7 F at 2.38 to 2.90 Å, where Mg had 6 F at 1.93 to 2.10 Å, and lies 0.7 Å off the site, and one F atom has moved 0.9 Å away from the defect's site. At a charge of +1, with one unpaired electron and 70% of the atoms' spin on one F, it has 7 F at 2.38 to 2.84 Å, where Mg had 6 F at 1.93 to 2.10 Å, and lies 0.8 Å off the site, and one F atom has moved 1.1 Å away from the defect's site. At a charge of −2, it has 7 F at 2.43 to 2.63 Å, where Mg had 6 F at 1.93 to 2.10 Å, and lies 0.5 Å off the site, and one F atom has moved 1.2 Å towards the defect's site.", "At a charge of +1, DD-RSH-CAM leaves a force of 0.8 eV/Å, net of any in the perfect cell, on an atom, so that state might gain up to some tenths of an eV by relaxing. With self-interaction taken out, the study in r²SCAN traps a hole 2.79 eV from the valence-band top, at a charge of +1. Methods can differ by half an eV or more on such a carrier, even on one structure.", "In the study in r²SCAN, the last electron at a charge of −2 is bound hardly more deeply, if at all, than one that traps itself in the perfect crystal, which gains 0.83 eV with its self-interaction avoided. So it may belong or pass to the host, and that charge may not be stable. In our tests on seven alkali halides, DD-RSH-CAM's gap was within 0.45 eV of the measured one in five, and 0.8 and 1.3 eV too wide in the two fluorides. So this gap may be too wide, and levels may lie nearer one edge or both than is given."]}, "run_times": {"this_property": ["Our DFT code, r²SCAN DFPT permittivity and Born charges with their ground state (30 atoms, 24 k-points, further k-points of its own for the field's response): 4 s on one H100 GPU.", "Our DFT code, RPA@r²SCAN dielectric matrix at one q-point with its ground state (30 atoms, 3 k-points, 1,651 empty bands, 150 eV screening cutoff): 61 s on 16 vCPUs (AMD EPYC).", "Our DFT code, DD-RSH-CAM single point (30 atoms, 16 k-points): 1.8 min on 16 vCPUs (AMD EPYC).", "Our DFT code, DD-RSH-CAM's screened stand-in single point with band energies (30 atoms, 16 k-points, bands at 1 k-point): 2.2 min on 16 vCPUs (AMD EPYC).", "Our DFT code, r²SCAN single point (30 atoms, 24 k-points): 8 s on 16 vCPUs (Intel Xeon).", "Our DFT code, HSE06 single point with band energies (30 atoms, 16 k-points, bands at 1 k-point): 2.1 min on 16 vCPUs (AMD EPYC).", "Our DFT code, r²SCAN single point with band energies (30 atoms, 48 k-points, bands at 4 k-points): 13 s on 16 vCPUs (AMD EPYC).", "Our DFT code, r²SCAN DFPT Γ-point phonons, permittivity and Born charges with their ground state (30 atoms, 24 k-points, further k-points of its own for the field's response): 5 s on one H100 GPU.", "pydefect, finite-size charge corrections, 28 runs: 2 to 4 s each on 4 vCPUs, summing to 72 s.", "Its runs, timed or not, include those on the perfect crystal, and the semilocal search for the defect's structures."]}}